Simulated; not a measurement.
{"formula": "KFeMo2O8", "space_group": "C2/c", "property": "lattice thermal conductivity", "of": {"temperature_K": 600}, "method": {"name": "the phonons' Boltzmann equation with three-phonon, four-phonon and isotope scattering but none by spins, and wave-like tunnelling between branches, on forces from r²SCAN+U", "program": "The DFT code, phono3py 4.13 and FourPhonon 1.3, with our own scripts for the force constants", "known_error": "In our tests near 300 K, some in PBEsol, crystals that were too anharmonic for this method or had imaginary modes came out at 0.3 to 4 times the measured value."}, "notes": ["The crystal is taken as perfectly ordered, and any mixing of its elements on one kind of site, as in a solid solution, would usually lower the conductivity, and greatly if their masses differ widely.", "The forces are those of the antiferromagnetic state that was calculated, at 0 K. Heat that the spins carry is left out, and so is their scattering of phonons. That scattering would lower the lattice's part, above all where the spins are disordered. In our test at 300 K, MnF₂, MnO and MnTe, and NiO and Fe₂O₃ with a U, came out at 0.7 to 1.4 times their measured conductivities, but Cr₂O₃ at 3.4 times.", "An element's sites are numbered in the order in which the structure lists them.", "Wavevectors q are in the reciprocal axes of the conventional cell.", "The remaining notes are on the crystal's structure and ground state.", "In our tests on oxides, the gap in r²SCAN with a U missed measured ones by 0.5 eV on average, and was about as often too wide as too narrow.", "r²SCAN+U can choose the wrong magnetic order, or give one to a crystal that really has none."], "caution": "Some of these results are doubtful; see the notes after them.", "values": {"conductivity_W_per_m_K": null}, "structure": {"cell": {"a": 9.866, "b": 5.606, "c": 14.361, "beta": 90.8}, "sites": [["K", "4e", 0, 0.0542, 0.25], ["Fe", "4a", 0, 0, 0], ["Mo", "8f", 0.1711, 0.4779, 0.6186], ["O", "8f", 0.0766, 0.2097, 0.5998], ["O", "8f", 0.0924, 0.2795, 0.0601], ["O", "8f", 0.1584, 0.0596, 0.4185], ["O", "8f", 0.1729, 0.4592, 0.2359]], "relaxed_in": "r²SCAN+U (U = 2.5 eV on Fe and 2.7 eV on Mo)", "starting_structure": "a calculated one from the Materials Project"}, "ground_state": {"method": "r²SCAN+U", "program": "dft", "energy_above_hull_meV_per_atom": 0, "magnetic_order": "antiferromagnetic"}, "notes_on_the_results": {"notes": ["The conductivity isn't settled, since at 600 K the calculated widths of its phonons are on average 26.8% of their frequencies, counting none as over 100%, and we trust this perturbation theory only up to 8%. Without four-phonon scattering, whose calculated rates are unsure once they are so high, the mean width would be 10.0%. The fitted force constants give no imaginary phonon.", "The solution itself came to 0.91 W/(m K), as a mean over directions. That and the figures below may be far off, and count as no values. In our tests, crystals that were too anharmonic mostly came out at 0.4 to 0.9 times their measured conductivities, but CuI at 4 times. The force constants were fitted to the forces in 36 randomly displaced supercells, with Born charges found by perturbation theory with PBEsol+U, on the crystal as relaxed in that, with a U of 3.5 eV on Fe and 4.38 eV on Mo.", "By direction, the solution came to 0.98 W/(m K) along a, 0.96 along b and 0.79 along c.", "The heat capacity is 2.28 MJ/(m³ K). In displacements as large as classical thermal motion's, the cubic forces are 21% of the harmonic ones. The strongest bonds set that figure, which says little of a loosely held atom. Over all the modes, most of which carry little heat, the phonons' widths are on average 26.8% of their frequencies, and would be 10.0% without four-phonon scattering. Four-phonon collisions make 57% of the scattering of those that carry the heat.", "Half of the heat is carried by phonons below 125 cm⁻¹, and nine tenths below 815, in a spectrum that reaches 982 and whose widest gap runs from 424 to 761. Half is carried by free paths of over 0.28 nm, in modes that hold 8.7% of the heat capacity. Half is carried by phonons that are faster than 1.8 km/s, and half by those that live longer than 0.17 ps. These medians follow whichever modes still carry the heat, so more scattering can raise them.", "By frequency, in steps of 100 cm⁻¹ from zero, the shares of the heat are 43, 18, 13, 13, 1, 0, 0, 1 and 9%, with 3% above 900. By branch, counted from the lowest at each wavevector, the first 6 carry 6, 7, 7, 5, 4 and 4%, and the other 66 together 67%.", "These are the 8 modes with the largest shares of the heat on this mesh of 270 wavevectors, each with its number of equivalent wavevectors, its frequency, speed and lifetime, and their joint share: branch 2 at q = (1/5, 0, 0), ×2, 18 cm⁻¹, 2.7 km/s, 2.2 ps, 1.4%; branch 3 at q = (0, 1/9, 0), ×2, 23 cm⁻¹, 3.7 km/s, 0.94 ps, 1.1%; branch 2 at q = (0, 0, 1/3), ×2, 16 cm⁻¹, 2.4 km/s, 1.7 ps, 1.1%; branch 2 at q = (1/5, 1/9, 0), ×4, 23 cm⁻¹, 2.7 km/s, 0.84 ps, 0.9%; branch 2 at q = (0, 1/9, 0), ×2, 19 cm⁻¹, 2.8 km/s, 1.3 ps, 0.9%; branch 1 at q = (0, 0, 1/3), ×2, 13 cm⁻¹, 2.6 km/s, 1.2 ps, 0.9%; branch 4 at q = (0, 1/9, 1/3), ×4, 34 cm⁻¹, 3.0 km/s, 0.58 ps, 0.9%; branch 1 at q = (0, 1/9, 0), ×2, 14 cm⁻¹, 2.2 km/s, 1.9 ps, 0.9%. The modes nearest Γ also stand for the longer waves that the mesh misses, so their shares, and those of the lowest frequencies, depend on the mesh. The four-phonon rates are sampled at random, so the lifetime and share of a mode that is scattered mostly that way can be far off.", "It would be 36% higher without four-phonon scattering, the same with one isotope of each element, and the same by relaxation times, which treat every collision as resisting the flow. Tunnelling between modes gives 83% of it, or 0.76 W/(m K), which is left out of the shares of the heat above. In grains of 100 nm, whose walls scatter every phonon, it is 0.91 W/(m K), or 100% as much. That includes 0.76 W/(m K) of tunnelling, which was calculated again with the walls' scattering added to the modes' widths. Of the heat in those grains, tunnelling aside, half is carried below 127 cm⁻¹ and nine tenths below 816, and the lowest three branches carry 19%. With tunnelling, the conductivity within such a grain is 0.98 W/(m K) along a, 0.96 along b and 0.79 along c. Tunnelling isn't calculated again for the mean values without four-phonon scattering and with one isotope of each element, but is held at 0.76 W/(m K).", "By the fitted force constants, the lowest optical mode at Γ is 40 cm⁻¹, moving the atoms mostly along a, with 50% of its kinetic energy on Mo, 34% on O (11% on O2) and 16% on Fe; and the lowest mode of the waves that double the cell, at q = (0, 0, 1/2), is 22 cm⁻¹, moving the atoms mostly along b, with 43% of its kinetic energy on Mo, 35% on O and 13% on Fe. Under 40 cm⁻¹ the fit can be off by tens of cm⁻¹, and can hide a weak instability. A mode can be low because its atoms are heavy, so these shares needn't show which atom is held most loosely.", "At 600 K its phonons are strongly damped. Heat then also shifts their frequencies, which is left out, and can change the value by a third or more. The widths and the four-phonon share may be too high, and the conductivity too low, since the crystal has stiff bonds, with phonons up to 982 cm⁻¹, and where such bonds swing, as in a molecular ion, this method can overstate four-phonon scattering.", "A separate calculation of its harmonic spectrum, by frozen waves, found no imaginary mode at its own wavevectors.", "The remaining notes are on the crystal's structure and ground state.", "The crystal's relaxation began in space group P-3c1 with 24 atoms in the primitive cell, and didn't keep that symmetry."]}, "run_times": {"this_property": ["Drawing of randomly displaced supercells: 4 s on 4 vCPUs (Intel Xeon).", "r²SCAN+U single point, 40 runs (spin-polarised): from 34 s (144 atoms, 2 k-points) to 2.1 min (240 atoms, 2 k-points) on 16 vCPUs, summing to 47 min.", "PBEsol+U single point, 2 runs (48 atoms, spin-polarised): 11 s (12 k-points) and 25 s (48 k-points) on 16 vCPUs (AMD EPYC).", "PBEsol+U relaxation (48 atoms, 12 k-points, spin-polarised, 9 steps): 27 s on 16 vCPUs (AMD EPYC).", "PBEsol+U single point with band energies, 2 runs (48 atoms, 48 k-points, spin-polarised): 52 s (bands at 31 k-points) and 82 s (bands at 47 k-points) on 16 vCPUs (AMD EPYC).", "PBEsol+U DFPT permittivity and Born charges with their ground state (48 atoms, 24 k-points, further k-points of its own for the field's response, spin-polarised): 2.6 min on 16 vCPUs (AMD EPYC).", "phono3py and FourPhonon, phonon Boltzmann transport with three-phonon scattering and randomly sampled four-phonon processes, after a fit of force constants to given forces (24 atoms, 270 three-phonon q-points): 9.0 min on 16 vCPUs (Intel Xeon).", "Together these used 16 vCPU-hours."]}}